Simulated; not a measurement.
{"formula": "Sc2Sn3Bi", "space_group": "I4_1/amd", "property": "relaxed structure and formation energy", "method": {"name": "r²SCAN", "program": "dft", "known_error": "On alloys and other crystals with few anions or none in our tests, it missed measured formation enthalpies by 0.05 eV per atom and volumes by 1.5% on average. Its competing phases and elements may have used any of our builds. Put on one zero, their energies agreed within 0.13 meV per atom in nine of ten, but about one magnetic run in fifty ended in another state."}, "notes": ["A learned potential took the relaxation's first steps, and DFT finished it. No distortion of lower symmetry was looked for, except any that an order of spins or orbitals brings, so the crystal may be unstable against one.", "The values with spin–orbit coupling rest on a further run, with no atom moved. All the others leave it out.", "The hull is built from a list of measured and predicted phases of these elements, in the same method. Most of those were relaxed by a learned potential and then loosely by DFT, which in a few left the potential's cell as it was.", "In our tests the cohesive energies of 22 transition metals missed by 0.4 eV per atom on average, and a compound carries its elements' errors in proportion.", "Without spin–orbit coupling, which lowers free atoms of Tl, Pb, Bi and Po, the cohesive energy is too high.", "The states at the Fermi level are averaged over about 0.1 eV.", "A label such as Sn1 counts that element's sites, in the structure's order.", "Our list of phases has no other structure of this formula, so none was compared.", "r²SCAN puts grey tin, the reference for Sn, about 0.1 eV per atom too far below white tin, the metal (against the real difference in Mehl et al., arXiv:2010.07168). So a metal's formation energy can be about 0.1 eV too high for each Sn atom, as our fit to measured intermetallics also finds, with a wide scatter. That changes its energy above the hull only where elemental Sn is a competing phase."], "values": {"formation_energy_eV_per_atom": -0.438, "energy_above_hull_meV_per_atom": 82, "cohesive_energy_eV_per_atom": 3.79, "band_gap_eV": 0.0, "states_at_fermi_level_per_eV_per_atom": 0.4, "unenhanced_sommerfeld_coefficient_mJ_per_K2_per_mol_of_atoms": 0.94, "density_g_per_cm3": 7.34, "volume_Å3_per_atom": 24.69, "magnetic_order": "none", "formation_energy_with_spin_orbit_eV_per_atom": -0.428, "band_gap_with_spin_orbit_eV": 0.0, "states_at_fermi_level_with_spin_orbit_per_eV_per_atom": 0.37, "dimensions_of_bonding": 3, "is_polar": false, "nearest_neighbours_Å": {"Sn–Sn": 2.94, "Sn–Bi": 3.05, "Sc–Sn": 3.1}, "neighbours": {"Sc": "8 Sn (4 at 3.10, 2 at 3.24 and 2 at 3.35 Å) and 2 Bi at 3.24 Å", "Sn1": "4 Bi at 3.05 Å, 4 Sc at 3.24 Å and 4 Sn at 3.68 Å [distorted cuboctahedron]", "Sn2": "4 Sn (2 at 2.94 and 2 at 3.68 Å), 6 Sc (4 at 3.10 and 2 at 3.35 Å) and 2 Bi at 3.68 Å [distorted cuboctahedron]", "Bi": "8 Sn (4 at 3.05 and 4 at 3.68 Å) and 4 Sc at 3.24 Å [distorted cuboctahedron]"}, "shortest_distances_of_other_pairs_Å": {"Sc–Sc": 3.8}, "lowest_mixture_of_other_formulas": [{"formula": "ScSn2", "space_group": "I4_1/amd", "share_of_atoms": 0.5, "formation_energy_eV_per_atom": -0.473, "structure_is_from": "the Materials Project"}, {"formula": "ScBi", "space_group": "P6_3/mmc", "share_of_atoms": 0.333, "formation_energy_eV_per_atom": -0.85, "structure_is_from": "our own calculations"}, {"formula": "Sn", "share_of_atoms": 0.167}], "energy_above_that_mixture_meV_per_atom": 82}, "structure": {"origin_choice": 2, "cell": {"a": 4.315, "c": 31.816}, "sites": [["Sc", "8e", 0, 0.25, 0.2008], ["Sn", "4a", 0, 0.75, 0.125], ["Sn", "8e", 0, 0.25, 0.0315], ["Bi", "4b", 0, 0.25, 0.375]], "relaxed_in": "r²SCAN", "before_relaxation": {"source": "a calculated one, made by putting other elements into a structure from the Materials Project or the Crystallography Open Database and relaxing it with the learned potential PET-OMat", "space_group": "I4_1/amd", "origin_choice": 2, "cell": {"a": 4.362, "c": 31.729}, "sites": [["Sc", "8e", 0, 0.25, 0.2014], ["Sn", "4a", 0, 0.75, 0.125], ["Sn", "8e", 0, 0.25, 0.0319], ["Bi", "4b", 0, 0.25, 0.375]]}}, "notes_on_the_results": {"notes": ["The formation energy is relative to hcp Sc (ferromagnetic in r²SCAN, unlike the real metal; the moments lower that metal by about 40 meV per Sc atom), grey Sn and rhombohedral Bi.", "No lower state came from starting with parallel or opposed spins."]}, "run_times": {"relaxation_and_ground_state": ["The learned potential PET-MAD, first guess at the structure, which DFT may not use (12 atoms): 22 s on 4 vCPUs (Intel Xeon).", "r²SCAN single point, 12 runs: from 8 s (12 atoms, 49 k-points, spin-polarised) to 64 s (24 atoms, 100 k-points, spin-polarised, light settings) on 4 vCPUs, summing to 4.8 min.", "r²SCAN relaxation (12 atoms, 144 k-points, 5 steps): 49 s on 4 vCPUs (Intel Xeon Platinum 8259CL).", "r²SCAN relaxation (12 atoms, 288 k-points, 4 steps): 11 s on 16 vCPUs (Intel Xeon 6975P-C).", "r²SCAN single point with band energies (12 atoms, 243 k-points, bands at 91 k-points): 31 s on 4 vCPUs (Intel Xeon 6975P-C).", "r²SCAN single point with density of states (12 atoms, 81 k-points, 648-point k-mesh for the density of states): 23 s on 4 vCPUs (Intel Xeon Platinum 8488C).", "r²SCAN+SOC single point with density of states (12 atoms, 81 k-points, 648-point k-mesh for the density of states): 17 s on 16 vCPUs (AMD EPYC).", "Together these used 35 vCPU-minutes."]}}